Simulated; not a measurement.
{"formula": "Y2SiSe", "space_group": "R-3m", "property": "band gap", "method": {"name": "HSE06, without phonons or spin–orbit coupling", "program": "dft", "known_error": "In our tests HSE06 closed several narrow gaps, of up to 0.3 eV, and an optical one of 0.75 eV. A zero can also be false where the real crystal has a lower symmetry."}, "notes": ["The calculation keeps the crystal's symmetry, so it could miss a gap that needs orbitals or charges to order, or atoms to pair."], "values": {"band_gap_eV": 0.0}, "structure": {"cell": {"a": 4.11, "c": 20.428}, "sites": [["Y", "6c", 0, 0, 0.255], ["Si", "3a", 0, 0, 0], ["Se", "3b", 0, 0, 0.5]], "relaxed_in": "r²SCAN", "starting_structure": "a calculated one from the Alexandria database"}, "ground_state": {"method": "r²SCAN", "program": "dft", "energy_above_hull_meV_per_atom": 28, "band_gap_eV": 0.0, "magnetic_order": "none"}, "notes_on_the_results": {"notes": ["The remaining notes are on the crystal's structure and ground state.", "Another structure of this formula, one from Alexandria in space group I4_1/amd, lies 16 meV per atom below the crystal."]}, "run_times": {"this_property": ["HSE06 single point with band energies (4 atoms, 196 k-points, bands at 2 k-points): 22 s on 16 vCPUs (Intel Xeon)."]}}